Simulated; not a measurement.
{"formula": "Sr2Ga2Sn3", "space_group": "C2/m", "property": "plasma frequency and Fermi velocity", "method": {"name": "r²SCAN", "program": "The DFT code and BoltzTraP2 26.3.1", "known_error": "In our tests on 28 metals, its plasma frequencies missed the measured ones by 13% in the median and were mostly too high, most of all in the magnets Fe and FeSn, at 1.7 and 2.6 times the measured."}, "notes": ["BoltzTraP2 interpolated the bands from 2108 irreducible k-points. The sums over the Fermi surface are at 300 K, without spin–orbit coupling. The plasma frequency is Drude's, unscreened. All electrons are taken to have one mean free path λ, which isn't calculated. Correlations that make electrons heavier are left out."], "values": {"plasma_frequency_eV": 3.95, "rms_fermi_velocity_1e5_m_per_s": 7.28, "resistivity_times_mean_free_path_1e-16_ohm_m2": 25.6, "lowest_plasma_frequency_eV": 2.18, "highest_plasma_frequency_eV": 5.25, "resistivity_times_mean_free_path_along_best_axis_1e-16_ohm_m2": 16.2, "resistivity_times_mean_free_path_along_worst_axis_1e-16_ohm_m2": 59.7}, "structure": {"cell": {"a": 11.777, "b": 4.547, "c": 7.398, "beta": 105.79}, "sites": [["Sr", "4i", 0.3623, 0, 0.224], ["Ga", "4i", 0.0908, 0, 0.4319], ["Sn", "2a", 0, 0, 0], ["Sn", "4i", 0.3352, 0, 0.7207]], "relaxed_in": "r²SCAN", "starting_structure": "a calculated one from the Alexandria database"}, "ground_state": {"method": "r²SCAN", "program": "dft", "energy_above_hull_meV_per_atom": 56, "magnetic_order": "none"}, "notes_on_the_results": {"notes": ["The plasma frequency is 5.25 eV at 19° from [101], 3.82 along b and 2.18 at 8° from [10−1], with a root mean square of 3.95. On their own k-mesh, these sums have 0.31 states per eV and atom at the Fermi level.", "The resistivity times λ is 16.2 × 10⁻¹⁶ Ω m² at 18° from [101], 25.7 along b and 59.7 at 8° from [10−1], with a harmonic mean of 25.6."]}, "run_times": {"this_property": ["r²SCAN single point with band energies, 7 runs (7 atoms, 240 k-points): from 7 s (bands at 121 k-points) to 45 s (bands at 2,108 k-points) on 16 vCPUs (AMD EPYC), summing to 2.2 min.", "BoltzTraP2, band interpolation and Boltzmann transport, 4 runs (7 atoms, 6 bands): from 5 s (121 irreducible k-points) to 23 s (2,108 irreducible k-points) on 4 vCPUs (Intel Xeon), summing to 45 s.", "Together these used 38 vCPU-minutes."]}}